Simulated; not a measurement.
{"reaction": "Te(OH)2 → Te(OH) + OH", "what": "Loss of OH from dihydroxotellurium as a radical, in the gas", "ligands": {"OH": "hydroxo"}, "about": "Each species is calculated as one uncharged molecule in vacuum, in its lowest form found, whatever its form in a real solid, liquid or vapour. Molecules are chosen to fill series, and some have never been made.", "series": ["Loss of OH from M(OH)2 as a radical, in the gas", "Loss of X from TeX2 as a radical, in the gas", "Loss of OH from Te(OH)Z as a radical, in the gas"], "method": {"program": "The DFT code, in Gaussian basis sets, with all electrons and scalar relativity (X2C).", "structures": "Shapes, conformers and spins were searched with the learned potential OrbMol-v2. The lowest few of each spin were then relaxed in PBE0-D3(BJ), which also gave the harmonic vibrations. That used x2c-TZVPPall on C and H, and the energies' basis on other atoms.", "energies": "Single points on those structures, each with a search for lower electronic states, in x2c-TZVPPall (quadruple zeta from K on) with added diffuse functions, and with no counterpoise correction. Open shells are unrestricted, and so is a singlet where that lowers it. Each species has the spin that is lowest in ωB97M-V, which is the main method. ωB97M(2) is a double hybrid.", "CCSD(T)": "On restricted Hartree–Fock orbitals, in x2c-TZVPPall, plus MP2's change on going to x2c-QZVPPall with added diffuse functions. Hf to Hg instead have cc-pwCVTZ-PP and cc-pwCVQZ-PP, with core potentials. The valence is correlated, with any shells just under it, and the rest is frozen. It isn't extrapolated to a complete basis.", "thermal_terms": "An ideal gas at 1 bar, of rigid rotors with PBE0-D3(BJ)'s unscaled harmonic vibrations. The entropy of modes under about 100 cm⁻¹ is damped by Grimme's formula. Only one conformer counts, so entropies and free energies of floppy molecules are rough. All the methods share these terms, and the spin–orbit shift.", "charges_and_bond_orders": "Intrinsic charges and spin populations come from the DFT code's own form of intrinsic atomic orbitals, and bond orders are Wiberg–Mayer indices in similar orbitals.", "spin_orbit_coupling": "Its shift is that of self-consistent two-component PBE0, in a triple-zeta basis with spin–orbit core potentials on heavy atoms. A light degenerate radical has its first-order lowering instead, and a free F, Cl or Br atom has its hydride's shift plus that lowering (an atom's from the DFT code's built-in PBE atom)."}, "check_against_measurements": "This reaction counts as unchecked, as the check had too few cases like it. On 36 measured main-group bond enthalpies (nearly all to H, halogens or alkyls, and none of them to Ga or In), ωB97M-V is off by a mean of 10 kJ/mol (3.1%), and passes the marks that were set beforehand.", "check_of_the_search": "Of 139 random reactions that were searched again, with 2.5 times the effort and other random starts, 0 of 263 species and 2 of 32 saddles came out over 4 kJ/mol lower. The largest fall in a barrier was 41 kJ/mol (13%). The reaction enthalpies moved by a mean of 0.1 kJ/mol (0.04%). That leaves out 1 whose repeat hadn't ended.", "products_less_reactants": {"enthalpy_at_298_K_kJ_per_mol": {"ωB97M-V": 281.6, "PBE0-D3(BJ)": 277.4, "r²SCAN-D4": 277.8, "ωB97M(2)": 289.8, "CCSD(T)": 283.4}, "agreement": "The 5 values agree on its sign. They span 12 kJ/mol, or 4% of ωB97M-V's.", "its_parts_kJ_per_mol": {"ωB97M-V electronic energy": 306.1, "spin–orbit shift": -13.5, "PBE0-D3(BJ) zero-point energy": -16.9, "heating to 298 K": 5.9}, "PBE0-D3(BJ)_entropy_at_298_K_J_per_mol_K": 149, "ωB97M-V_Gibbs_energy_at_1_bar_kJ_per_mol": {"298 K": 237, "500 K": 207, "700 K": 177}, "D3(BJ)_dispersion's_part_of_PBE0's_value_kJ_per_mol": 3.3}, "the_broken_bond_in_PBE0-D3(BJ)": {"ligand": "OH", "distances_Å": {"Te–O": 1.949}, "bond_order": 0.83, "relaxed_force_constant_N_per_m": 338, "ligand's_intrinsic_charge_e": -0.42, "ligand's_Bader_charge_e": -0.56, "electronic_energy_to_part_the_unrelaxed_fragments_kJ_per_mol": 302, "their_relaxation_afterwards_kJ_per_mol": {"the rest": 0, "the ligand": 0}}, "ceilings_on_the_rate": {"method": "A rough ceiling, as no path was searched: the equilibrium constant, times the rate at which the two products would rejoin if every collision of hard spheres 5 Å across did so, and at most kT/h. A barrier to rejoining, a change of spin or the need to line up makes the real rate lower, perhaps by powers of ten. It's the forward rate alone, in the high-pressure limit, so a small molecule at a reactor's pressure can be far slower, and a surface far faster. The rates aren't checked against measurements, and an error of 10 kJ/mol changes one 8-fold at 300 °C. The methods share their entropies, whose error can be tenfold too, and isn't in the spread.", "200 °C": {"log10_of_the_rate_per_s": {"ωB97M-V": -13.3, "PBE0-D3(BJ)": -12.8, "r²SCAN-D4": -12.9, "ωB97M(2)": -14.2, "CCSD(T)": -13.5}, "spread_across_methods_in_powers_of_ten": 1.4, "in_ωB97M-V": {"set_by": "the products' parting", "ΔH_kJ_per_mol": 282, "log10_of_the_prefactor_of_exp(−ΔH/RT)_per_s": 17.8}}, "300 °C": {"log10_of_the_rate_per_s": {"ωB97M-V": -7.9, "PBE0-D3(BJ)": -7.5, "r²SCAN-D4": -7.6, "ωB97M(2)": -8.7, "CCSD(T)": -8.1}, "spread_across_methods_in_powers_of_ten": 1.1, "in_ωB97M-V": {"set_by": "the products' parting", "ΔH_kJ_per_mol": 281, "log10_of_the_prefactor_of_exp(−ΔH/RT)_per_s": 17.7}}, "400 °C": {"log10_of_the_rate_per_s": {"ωB97M-V": -4.1, "PBE0-D3(BJ)": -3.8, "r²SCAN-D4": -3.8, "ωB97M(2)": -4.8, "CCSD(T)": -4.3}, "spread_across_methods_in_powers_of_ten": 1.0, "in_ωB97M-V": {"set_by": "the products' parting", "ΔH_kJ_per_mol": 281, "log10_of_the_prefactor_of_exp(−ΔH/RT)_per_s": 17.6}}}, "species": [{"species": "Te(OH)2", "name": "dihydroxotellurium", "formula": "H2O2Te", "spin": "singlet", "starts_relaxed": {"by the learned potential": 32, "by DFT, until clearly higher": 4}, "in_PBE0-D3(BJ)": {"bonds_to_the_centre": [{"ligand": "OH", "count": 2, "distances_Å": {"Te–O": 1.949}, "bond_order": 0.83, "relaxed_force_constant_N_per_m": 338, "ligand's_intrinsic_charge_e": -0.42}], "angles_degrees": {"O–Te–O": [98]}, "centre's_charge_e": {"intrinsic": 0.84, "Bader": 1.11}, "dipole_moment_D": 0.61, "highest_filled_level_eV": -6.22, "orbital_gap_eV": 4.63, "zero_point_energy_kJ_per_mol": 72.4, "entropy_at_298_K_J_per_mol_K": 294, "strongest_harmonic_infrared_bands_[cm⁻¹,km/mol]": [[426, 192], [622, 119], [644, 51], [1013, 95], [3872, 206]], "atoms_Å": "Te 0.000 0.000 0.000; O 1.336 -0.889 1.105; H 1.784 -1.558 0.582; O -1.443 -1.291 0.217; H -1.914 -1.103 1.033"}}, {"species": "Te(OH)", "name": "hydroxotellurium", "formula": "HOTe", "spin": "doublet", "⟨S²⟩_in_ωB97M-V": 0.753, "starts_relaxed": {"by the learned potential": 8, "by DFT, until clearly higher": 3}, "in_PBE0-D3(BJ)": {"bonds_to_the_centre": [{"ligand": "OH", "count": 1, "distances_Å": {"Te–O": 1.952}, "bond_order": 0.99, "relaxed_force_constant_N_per_m": 350, "ligand's_intrinsic_charge_e": -0.37}], "centre's_charge_e": {"intrinsic": 0.37, "Bader": 0.52}, "centre's_intrinsic_spin_population": 0.89, "dipole_moment_D": 1.3, "highest_filled_level_eV": -6.22, "orbital_gap_eV": 2.49, "zero_point_energy_kJ_per_mol": 33.0, "entropy_at_298_K_J_per_mol_K": 260, "strongest_harmonic_infrared_bands_[cm⁻¹,km/mol]": [[642, 64], [1007, 57], [3871, 124]], "atoms_Å": "Te 0.000 0.000 0.000; O -0.576 0.430 -1.815; H 0.051 1.050 -2.196"}}, {"species": "OH", "name": "hydroxyl radical", "formula": "HO", "smiles": "[OH]", "spin": "doublet", "⟨S²⟩_in_ωB97M-V": 0.753}], "run_times": ["search over shapes, conformers and spins, with the learned potential OrbMol-v2, 3 runs (2 to 5 atoms): 13 to 26 s each on 4 vCPUs (AMD EPYC, Intel Xeon).", "PBE0-D3(BJ) relaxations and vibrations, in the DFT code, 3 runs (2 to 5 atoms): 5 to 156 s each on 4 vCPUs (AMD EPYC).", "single points in four functionals, with PBE0's charges and bond orders, in the DFT code, 3 runs (2 to 5 atoms): 8 to 76 s each on 4 vCPUs (AMD EPYC).", "PBE0 single points without and with spin–orbit coupling, in the DFT code, 3 runs (2 to 5 atoms): 4 to 17 s each on 4 vCPUs (AMD EPYC).", "CCSD(T) in a triple-zeta basis, and MP2 in a quadruple-zeta one, in the DFT code (5 atoms): 17 s on 8 vCPUs (AMD EPYC).", "CCSD(T) in a triple-zeta basis, and MP2 in a quadruple-zeta one, in the DFT code, 2 runs (2 to 3 atoms): 3 to 27 s each on 4 vCPUs (AMD EPYC).", "PBE0-D3(BJ) single points of the two unrelaxed fragments, in the DFT code (3 atoms): 9 s on 4 vCPUs (AMD EPYC)."]}